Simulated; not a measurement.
{"formula": "CeMoN3", "space_group": "Pnma", "property": "relaxed structure and formation energy", "method": {"name": "r²SCAN", "program": "dft", "known_error": "On compounds other than oxides and halides in our tests, it missed measured formation enthalpies by 0.06 eV per atom and volumes by 1.6% on average. Its competing phases and elements may have used any of our builds. Put on one zero, their energies agreed within 0.13 meV per atom in nine of ten, but about one magnetic run in fifty ended in another state."}, "notes": ["A learned potential took the relaxation's first steps, and DFT finished it. No distortion of lower symmetry was looked for, except any that an order of spins or orbitals brings, so the crystal may be unstable against one.", "The hull is built from a list of measured and predicted phases of these elements, in the same method. Most of those were relaxed by a learned potential and then loosely by DFT, which in a few left the potential's cell as it was.", "In our tests the cohesive energies of 22 transition metals missed by 0.4 eV per atom on average, and a compound carries its elements' errors in proportion.", "The states at the Fermi level are averaged over about 0.1 eV.", "A label such as N1 counts that element's sites, in the structure's order.", "The formation energy is relative to fcc Ce, bcc Mo and N₂ molecules.", "r²SCAN leaves the 4f electron of trivalent Ce at the Fermi level, which can make an insulator a metal. A partly filled 4f shell has several states in r²SCAN, and a calculation can end in one that is up to 0.1 eV per atom above the lowest."], "values": {"formation_energy_eV_per_atom": -1.103, "energy_above_hull_meV_per_atom": 0, "cohesive_energy_eV_per_atom": 5.9, "band_gap_eV": 0.0, "states_at_fermi_level_per_eV_per_atom": 0.51, "unenhanced_sommerfeld_coefficient_mJ_per_K2_per_mol_of_atoms": 1.19, "density_g_per_cm3": 7.65, "volume_Å3_per_atom": 12.07, "magnetic_order": "none", "dimensions_of_bonding": 3, "is_polar": false, "nearest_neighbours_Å": {"Mo–N": 2.01, "Ce–N": 2.37}, "neighbours": {"Ce": "8 N at 2.37 to 2.72 Å, 8 Mo at 3.19 to 3.65 Å and 6 Ce (2 at 3.90, 2 at 3.95 and 2 at 3.96 Å) [2 more N at 3.18 to 3.22 Å]", "Mo": "6 N (2 at 2.01 and 4 at 2.03 Å) and 8 Ce at 3.19 to 3.65 Å [MoN₆ octahedron]", "N1": "2 Mo at 2.01 Å (154° apart) and 2 Ce at 2.37 and 2.46 Å", "N2": "2 Mo at 2.03 Å (150° apart) and 3 Ce (1 at 2.40, 1 at 2.66 and 1 at 2.72 Å)"}, "shortest_distances_of_other_pairs_Å": {"Mo–Mo": 3.92}, "lowest_mixture_of_other_formulas": [{"formula": "Ce3MoN6", "space_group": "Cmc2_1", "share_of_atoms": 0.667, "formation_energy_eV_per_atom": -1.386, "structure_is_from": "Alexandria"}, {"formula": "Mo5N6", "space_group": "P6_3/mcm", "share_of_atoms": 0.293, "formation_energy_eV_per_atom": -0.595, "structure_is_by_analogy": true}, {"formula": "N2", "space_group": "Pa-3", "share_of_atoms": 0.04, "formation_energy_eV_per_atom": -0.016, "structure_is_from": "the Materials Project"}], "energy_above_that_mixture_meV_per_atom": -3}, "structure": {"cell": {"a": 5.602, "b": 7.837, "c": 5.5}, "sites": [["Ce", "4c", 0.0497, 0.25, 0.4962], ["Mo", "4a", 0, 0, 0], ["N", "4c", 0.481, 0.25, 0.5784], ["N", "8d", 0.1979, 0.5407, 0.6969]], "relaxed_in": "r²SCAN", "before_relaxation": {"source": "a guess, made by putting other elements into another crystal's structure, and relaxing or resizing it with learned potentials", "space_group": "Pnma", "cell": {"a": 5.619, "b": 7.824, "c": 5.514}, "sites": [["Ce", "4c", 0.0432, 0.25, 0.4943], ["Mo", "4a", 0, 0, 0], ["N", "4c", 0.4813, 0.25, 0.5807], ["N", "8d", 0.206, 0.5415, 0.7048]]}}, "notes_on_the_results": {"notes": ["Through its 8 N, Ce shares faces with 2 Mo, edges with 4 Ce and 4 Mo, and corners with 6 Ce and 2 Mo. Through its 6 N, Mo shares faces with 2 Ce, edges with 4 Ce, and corners with 2 Ce and 6 Mo (Mo–N–Mo 150 to 154°).", "Another structure of this formula, one built by analogy with a form of LaMoN₃, in space group C2/c, lies 16 meV per atom above the crystal.", "The relaxed crystal is itself among the listed phases, one built by analogy with a form of ThTaN₃.", "No lower state came from starting with parallel or opposed spins."]}, "run_times": {"relaxation_and_ground_state": ["The learned potential PET-MAD, first guess at the structure, which DFT may not use (20 atoms): 12 s on 4 vCPUs (Intel Xeon).", "r²SCAN single point, 3 runs (20 atoms): from 16 s (160 k-points, light settings) to 32 s (36 k-points, spin-polarised) on 4 vCPUs (Intel Xeon), summing to 69 s.", "r²SCAN single point, 9 runs: from 15 s (20 atoms, 150 k-points, spin-polarised, light settings) to 62 s (40 atoms, 80 k-points, spin-polarised, light settings) on 16 vCPUs (Intel Xeon), summing to 4.4 min.", "r²SCAN relaxation (20 atoms, 150 k-points, 7 steps): 32 s on 16 vCPUs (Intel Xeon).", "r²SCAN single point with band energies (20 atoms, 200 k-points, bands at 176 k-points): 20 s on 16 vCPUs (Intel Xeon).", "Together these used 89 vCPU-minutes."]}}